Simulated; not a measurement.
{"formula": "BaGa2Sb2O7", "space_group": "R32", "property": "piezoelectric response", "method": {"name": "r²SCAN, from the Berry phases and stresses of strained cells, the Born charges and the vibrations at Γ, at 0 K", "program": "dft", "known_error": "In our tests of r²SCAN on three crystals like wurtzite, d₃₃ was 2 to 20% from the measured one, and a soft crystal's coefficients, or those whose electrons' and atoms' parts largely cancel, can be much further off."}, "notes": ["The coefficients are the independent ones of one domain, in Voigt's notation, with x along a and y in the plane of a and b. e is for a held strain, and d for a free crystal. Both change sign in the inverted crystal.", "The values leave out spin–orbit coupling.", "The remaining notes are on the crystal's structure and ground state.", "The gap in r²SCAN is typically 20 to 30% too narrow, by our tests."], "caution": "Some of these results are doubtful; see the notes after them.", "values": {"largest_longitudinal_e_C_per_m2": null, "largest_longitudinal_d_pC_per_N": null, "largest_shear_d_pC_per_N": null, "size_of_hydrostatic_d_pC_per_N": null, "largest_longitudinal_g_mV_m_per_N": null, "largest_thickness_coupling_k2_percent": null, "largest_shear_thickness_coupling_k2_percent": null, "largest_clamped_film_e31f_C_per_m2": null, "largest_harvesting_figure_GPa": null, "e_C_per_m2": null, "d_pC_per_N": null}, "structure": {"cell": {"a": 5.519, "c": 24.686}, "sites": [["Ba", "3a", 0, 0, 0], ["Ga", "6c", 0, 0, 0.4275], ["Sb", "6c", 0, 0, 0.2226], ["O", "3b", 0, 0, 0.5], ["O", "18f", 0.0091, 0.6052, 0.9324]], "relaxed_in": "r²SCAN", "starting_structure": "a calculated one, made by putting other elements into a structure from the Materials Project or the Crystallography Open Database and relaxing it with the learned potential PET-OMat"}, "ground_state": {"method": "r²SCAN", "program": "dft", "energy_above_hull_meV_per_atom": 9, "magnetic_order": "none"}, "notes_on_the_results": {"notes": ["The numbers that follow are only as calculated, and are too unsure to count as results. A small error in the forces would change the coefficients e by more than a quarter, mostly through the vibration at 31 cm⁻¹. That vibration's kinetic energy is 67% O, 19% Sb and 13% Ga.", "Piezoelectric stress coefficients, with x along a and y in the plane of a and b: e₁₁ = 0.69 and e₁₄ = −0.45 C/m². Strain coefficients, for a free crystal, as calculated but too unsure to count: d₁₁ = 31.4 and d₁₄ = −79.0 pC/N.", "Elastic constants, with the atoms free and no field: C₁₁ = 104, C₁₂ = 64.9, C₁₃ = 30.7, C₃₃ = 75.9, C₄₄ = 10.9 and C₁₄ = 6.6 GPa.", "The longitudinal e is largest in size along a, at +0.69 C/m². Of that, +0.36 comes from the electrons with the atoms held, and +0.33 from the atoms' shifts, to which the vibration at 31 cm⁻¹ (67% O, 19% Sb and 13% Ga, by kinetic energy) gives +0.64.", "The coupling k² of a plate's longitudinal thickness vibration is too unsure to count as a result, since a strain or a vibration is so soft that a small error in its stiffness would change it by more than a quarter. A shear thickness vibration's k² is too unsure to count as a result, since a small error in the forces would change it by more than a quarter.", "A clamped film's transverse coefficient e₃₁,f is too unsure to count as a result, since a small error in the forces would change it by more than a quarter.", "The strain coefficients d are too unsure to count one by one, since together they would change by more than a quarter with C₁₁, C₂₂, … C₆₆ each 1 GPa stiffer and the vibrations stiffer by their likely error. Most of that change comes from the vibrations, the lowest of which is at 31 cm⁻¹. So stiffened, the largest longitudinal d would be 8.7 pC/N, a plate's largest voltage coefficient g would be 53.9 mV m/N and the largest shear coefficient would be 26.8 pC/N. The crystal isn't polar, so an equal pressure on all sides gives no polarisation.", "Those oversensitive figures came out as follows: the longitudinal k² 2.1%, the shear k² 22.3%, e₃₁,f 1.34 C/m², e₃₁,f²/ε 8.4 GPa, the largest longitudinal d 31.4 pC/N, a plate's largest g 107.8 mV m/N and the largest shear coefficient 90.0 pC/N."]}, "run_times": {"this_property": ["r²SCAN DFPT Γ-point phonons, permittivity and Born charges with their ground state (12 atoms, 49 k-points, further k-points of its own for the field's response): 22 s on 16 vCPUs (AMD EPYC).", "r²SCAN single point with Berry-phase polarisation, 5 runs (12 atoms, 5×5×5 k-mesh): 11 to 34 s each on 4 vCPUs, summing to 2.1 min.", "Together these used 14 vCPU-minutes."]}}